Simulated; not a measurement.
{"material": "amorphous SiO₂/largely crystalline HfO₂ with an oxide layer of 50% Be and 50% Zr", "family": "dipole layers between amorphous silica and largely crystalline hafnia", "design": {"dopant": "Zr", "codopant": "Be", "share": 50}, "added_cations_1e14_per_cm2": {"Be": 3.63, "Zr": 3.63}, "method": "Learned potentials made this structure. NEP89 quenched the two films, and PET-MAD relaxed them, and then, with every mass set to 25 u, melted the middle of the stack at 5000 K, held it at 3200 K for 4.5 ps, cooled it to 1400 K in 9 ps and then to 100 K, and relaxed it. r²SCAN at 500 eV (PAW, Γ point, dipole correction) then relaxed it for up to 12 steps, towards 0.12 eV/Å. Atoms tagged 0 stayed where the potentials put them, and those tagged 2 moved as one body. The undoped stacks' and crystalline oxides' values were calculated beforehand in the DFT code, with the same PAW files. A threshold shift is the vacuum step of a blank, which is the same stack with a layer of HfO₂, less this stack's.", "check_against_measurements": "This method missed its check: for six elements, differences between mean shifts were 0.32 V off, where 0.25 was allowed and predicting no change gives 0.44. That supports a large change's direction, and not its size. The other quantities are unchecked. No measured shift was compared for Be. No measured shift was compared for Zr.", "limits": "There is no silicon channel, gate metal or fixed charge, and the layer was put at the interface by hand. The potentials have no explicit long-range electrostatics. PET-MAD's energies favour large dipoles more than r²SCAN's do, so it probably exaggerates differences between layers. The slab's free faces can set its gap. The melt's height is fixed by an assumed volume for each oxide, which the added thickness mostly repeats.", "note": "This is one small glass. Its step scatters from glass to glass by 0.6 to 1.2 V, depending on the layer, so only the mean of many is a prediction. A state's shares are as the DFT code divides it among the atoms, and another division would give other shares.", "zero_of_the_shifts": "The blank only adds HfO₂ to HfO₂, which should shift nothing, yet its vacuum step lies 0.26 ± 0.05 V from that of the stack with no layer, for an unknown cause. So the zero of these shifts is unsure by about that much, and those from the blank were mostly more negative than the measured ones.", "threshold_shift_of_all_cells_V": {"mean": 0.034, "standard_error": 0.067, "cells": 128, "mean_from_the_stack_with_no_layer": 0.299}, "r2SCAN": {"vacuum_step_hafnia_less_silica_eV": -1.059, "slab_gap_eV": 4.209, "highest_filled_state_shares": {"O": 0.96, "Si": 0.0, "Hf": 0.04, "Be": 0.0, "Zr": 0.0}, "lowest_empty_state_shares": {"O": 0.35, "Si": 0.01, "Hf": 0.12, "Be": 0.01, "Zr": 0.5}, "threshold_shift_V": -0.564, "largest_force_left_eV_per_angstrom": 0.299, "dopants": {"Be": {"effective_coordination_number": 3.22, "oxygen_bond_angstrom": 1.58, "share_of_its_oxygens_on_Si": 0.36, "share_of_its_oxygens_on_Hf": 0.5}, "Zr": {"effective_coordination_number": 5.03, "oxygen_bond_angstrom": 2.064, "share_of_its_oxygens_on_Si": 0.3, "share_of_its_oxygens_on_Hf": 0.65}}, "Si_O_Si_bridges": 41, "oxygens_on_one_Si": 14, "O_O_bonds": 0}, "structure_from_the_learned_potentials": {"cell_angstrom": [10.5, 10.5, 28.0], "elements": "O Si O Si O O O Si Si Si Si O O O O O O O Si O O O O O O O O Si Si O O O Si Si Si Si O O O O O Si O Si Si O O Si O O O Si Si Si O O Si O O O O O O O O O O Si Si O O Si O O O O Hf O Hf O Hf O O O O O O O Hf O O O O Hf O Hf Hf Hf Hf Hf O O O O O O O O Hf Hf O O O O O O O O Hf Hf O O Hf O Hf O O Hf O Hf O Hf O O Hf O Hf O Hf Hf O Hf O O O O O Be Zr Zr O O O O O Be O Be Be Zr O O Zr O", "tags": "11100011011101111000110011011101001011001111000111100000000100000100000112211211111112122112122122112222121111211122211212222222211211212212112211111111111111111111", "positions_angstrom": [[6.078, 3.968, 11.703], [2.619, 1.974, 11.891], [6.14, 2.595, 9.458], [8.991, 2.382, 6.198], [5.299, 9.043, 7.098], [9.316, 6.219, 5.113], [3.372, 9.078, 14.351], [7.943, 1.026, 11.542], [4.609, 7.704, 7.681], [0.814, 5.537, 10.011], [5.56, 2.619, 10.995], [1.82, 9.489, 9.204], [9.418, 9.768, 7.46], [8.942, 1.921, 12.472], [7.299, 5.286, 9.756], [1.607, 6.957, 9.74], [4.217, 5.221, 9.518], [3.86, 3.095, 7.986], [1.38, 1.75, 6.558], [6.755, 5.609, 5.105], [9.94, 3.977, 13.896], [4.59, 7.75, 9.308], [10.026, 8.776, 5.112], [5.055, 3.831, 5.846], [5.814, 6.507, 11.375], [8.351, 1.248, 9.989], [8.08, 2.36, 7.552], [4.388, 6.573, 10.387], [8.546, 4.937, 13.881], [5.107, 6.387, 14.025], [10.437, 7.407, 7.31], [6.348, 1.392, 11.718], [5.292, 5.45, 5.779], [2.692, 6.386, 6.13], [2.423, 0.48, 9.135], [8.342, 5.941, 8.738], [3.516, 6.769, 11.73], [9.828, 5.565, 9.362], [0.071, 2.704, 6.471], [8.96, 0.892, 5.494], [1.794, 4.34, 9.456], [3.474, 9.424, 15.93], [0.694, 5.458, 11.608], [1.157, 8.45, 10.245], [9.948, 10.167, 5.962], [8.339, 5.241, 7.298], [8.464, 3.611, 5.28], [7.327, 1.667, 8.8], [8.158, 10.1, 12.273], [1.346, 8.712, 11.83], [3.962, 2.687, 11.23], [4.161, 2.634, 6.464], [5.199, 0.071, 7.613], [8.218, 5.172, 5.678], [0.951, 0.298, 5.959], [2.693, 2.35, 5.792], [10.4, 7.28, 5.679], [2.547, 5.174, 7.223], [3.906, 0.121, 8.591], [10.096, 8.6, 9.824], [8.208, 7.57, 8.579], [5.4, 6.366, 7.146], [3.919, 6.022, 5.095], [6.625, 0.3, 8.32], [1.715, 1.569, 8.121], [2.245, 0.978, 10.666], [4.995, 1.237, 6.486], [9.597, 8.398, 8.31], [3.162, 4.442, 8.55], [3.12, 7.67, 7.024], [1.366, 6.71, 5.278], [6.913, 5.262, 11.312], [3.67, 5.571, 16.805], [1.884, 9.687, 22.9], [1.885, 6.19, 22.905], [0.064, 1.476, 14.277], [3.174, 2.123, 15.142], [1.882, 2.687, 22.901], [4.192, 8.132, 18.834], [2.434, 3.868, 14.584], [4.495, 4.562, 18.656], [5.326, 6.332, 19.174], [3.131, 9.827, 18.688], [8.503, 3.207, 17.47], [1.562, 1.856, 16.398], [4.289, 4.44, 20.891], [8.453, 8.808, 17.745], [9.538, 4.445, 20.89], [3.035, 7.938, 22.476], [5.597, 9.684, 19.228], [0.371, 9.495, 19.151], [9.542, 7.937, 20.891], [2.712, 1.712, 18.601], [3.031, 0.938, 22.473], [6.81, 0.94, 21.088], [1.689, 5.876, 17.417], [0.449, 9.688, 21.371], [5.7, 6.189, 21.375], [9.795, 7.797, 18.801], [8.017, 0.155, 17.081], [9.535, 0.944, 20.888], [1.564, 4.44, 21.086], [9.575, 9.692, 22.839], [9.573, 2.692, 22.841], [2.509, 4.324, 18.538], [9.577, 6.189, 22.847], [9.93, 0.768, 17.229], [0.355, 6.011, 19.199], [8.927, 7.809, 15.769], [9.582, 4.36, 18.727], [6.814, 4.441, 21.085], [0.224, 4.401, 16.953], [7.434, 4.192, 14.755], [7.129, 6.927, 16.438], [4.285, 0.939, 20.891], [7.136, 6.189, 22.904], [4.326, 9.69, 22.849], [0.4, 2.842, 19.231], [6.764, 3.016, 16.264], [8.281, 0.94, 22.473], [0.009, 7.282, 16.927], [4.326, 6.187, 22.844], [8.285, 7.938, 22.475], [1.569, 7.939, 21.085], [3.031, 4.437, 22.475], [7.133, 2.691, 22.902], [6.816, 7.938, 21.087], [5.696, 2.69, 21.375], [7.135, 9.688, 22.901], [1.449, 0.201, 17.87], [9.046, 6.327, 14.504], [5.697, 9.688, 21.376], [8.201, 1.596, 15.446], [4.454, 8.273, 16.646], [0.446, 2.69, 21.372], [6.394, 1.21, 17.441], [8.283, 4.44, 22.474], [1.56, 0.939, 21.084], [4.601, 0.876, 18.614], [0.448, 6.19, 21.375], [5.255, 2.782, 19.189], [1.544, 8.499, 13.778], [4.291, 7.945, 20.894], [4.323, 2.689, 22.843], [1.28, 2.869, 12.257], [6.162, 4.782, 17.27], [1.582, 6.642, 14.304], [4.746, 6.651, 12.634], [9.002, 0.186, 13.992], [5.229, 6.415, 15.898], [10.188, 9.021, 14.42], [4.875, 2.898, 15.74], [8.372, 6.043, 18.618], [3.994, 0.411, 16.347], [2.509, 7.219, 18.544], [10.349, 2.454, 13.007], [8.119, 5.345, 12.356], [1.864, 2.964, 18.759], [7.194, 5.962, 17.681], [1.262, 4.886, 13.396], [1.881, 9.405, 16.341], [3.099, 1.338, 13.307], [10.172, 2.514, 16.085], [7.871, 9.573, 15.374]]}, "structure_after_r2SCAN": {"cell_angstrom": [10.5, 10.5, 28.0], "elements": "O Si O Si O O O Si Si Si Si O O O O O O O Si O O O O O O O O Si Si O O O Si Si Si Si O O O O O Si O Si Si O O Si O O O Si Si Si O O Si O O O O O O O O O O Si Si O O Si O O O O Hf O Hf O Hf O O O O O O O Hf O O O O Hf O Hf Hf Hf Hf Hf O O O O O O O O Hf Hf O O O O O O O O Hf Hf O O Hf O Hf O O Hf O Hf O Hf O O Hf O Hf O Hf Hf O Hf O O O O O Be Zr Zr O O O O O Be O Be Be Zr O O Zr O", "tags": "11100011011101111000110011011101001011001111000111100000000100000100000112211211111112122112122122112222121111211122211212222222211211212212112211111111111111111111", "positions_angstrom": [[6.006, 4.07, 11.679], [2.795, 1.899, 11.796], [6.253, 2.617, 9.457], [8.991, 2.382, 6.198], [5.299, 9.043, 7.098], [9.316, 6.219, 5.113], [4.033, 8.744, 13.852], [8.091, 0.965, 11.476], [4.609, 7.704, 7.681], [0.828, 5.525, 10.019], [5.692, 2.651, 10.981], [1.787, 9.471, 9.085], [9.418, 9.768, 7.46], [9.257, 1.744, 12.283], [7.29, 5.238, 9.701], [1.63, 6.932, 9.721], [4.195, 5.242, 9.529], [3.86, 3.095, 7.986], [1.38, 1.75, 6.558], [6.755, 5.609, 5.105], [10.096, 3.704, 13.726], [4.55, 7.783, 9.294], [10.026, 8.776, 5.112], [5.055, 3.831, 5.846], [5.917, 6.623, 11.213], [8.426, 1.16, 9.908], [8.08, 2.36, 7.552], [4.417, 6.601, 10.374], [8.788, 4.773, 13.663], [5.722, 6.363, 13.697], [10.437, 7.407, 7.31], [6.565, 1.518, 11.765], [5.292, 5.45, 5.779], [2.692, 6.386, 6.13], [2.415, 0.451, 9.098], [8.342, 5.941, 8.738], [3.643, 6.864, 11.77], [9.828, 5.574, 9.397], [0.071, 2.704, 6.471], [8.96, 0.892, 5.494], [1.788, 4.322, 9.441], [4.14, 9.166, 15.422], [0.786, 5.438, 11.633], [1.198, 8.441, 10.186], [9.948, 10.167, 5.962], [8.339, 5.241, 7.298], [8.464, 3.611, 5.28], [7.371, 1.638, 8.786], [8.238, 10.01, 12.165], [1.514, 8.726, 11.736], [4.088, 2.586, 11.068], [4.161, 2.634, 6.464], [5.199, 0.071, 7.613], [8.218, 5.172, 5.678], [0.951, 0.298, 5.959], [2.693, 2.35, 5.792], [10.4, 7.28, 5.679], [2.547, 5.174, 7.223], [3.906, 0.121, 8.591], [10.117, 8.58, 9.824], [8.208, 7.57, 8.579], [5.4, 6.366, 7.146], [3.919, 6.022, 5.095], [6.625, 0.3, 8.32], [1.715, 1.569, 8.121], [2.275, 0.895, 10.642], [4.995, 1.237, 6.486], [9.597, 8.398, 8.31], [3.162, 4.442, 8.55], [3.12, 7.67, 7.024], [1.366, 6.71, 5.278], [6.928, 5.302, 11.264], [4.314, 5.396, 16.419], [2.516, 9.443, 22.481], [2.517, 5.945, 22.485], [0.466, 1.267, 13.991], [3.621, 2.022, 14.969], [2.514, 2.443, 22.482], [4.799, 7.862, 18.374], [2.682, 3.729, 14.471], [5.045, 4.3, 18.245], [6.048, 6.118, 18.718], [3.724, 9.532, 18.164], [9.026, 2.937, 17.174], [2.026, 1.631, 16.124], [4.921, 4.196, 20.472], [9.025, 8.579, 17.467], [10.17, 4.201, 20.471], [3.667, 7.694, 22.057], [6.182, 9.434, 18.818], [1.007, 9.245, 18.74], [10.174, 7.693, 20.472], [3.242, 1.4, 18.22], [3.663, 0.694, 22.054], [7.442, 0.696, 20.668], [2.278, 5.63, 16.892], [1.081, 9.443, 20.952], [6.332, 5.945, 20.956], [10.402, 7.54, 18.429], [8.524, -0.108, 16.823], [10.167, 0.7, 20.469], [2.196, 4.196, 20.667], [10.207, 9.447, 22.42], [10.205, 2.448, 22.422], [3.075, 4.005, 17.961], [10.209, 5.945, 22.427], [10.447, 0.463, 16.839], [0.982, 5.76, 18.772], [9.422, 7.592, 15.491], [10.143, 4.176, 18.35], [7.446, 4.197, 20.666], [0.7, 4.209, 16.529], [7.612, 4.168, 14.571], [7.683, 6.717, 16.26], [4.917, 0.695, 20.472], [7.768, 5.945, 22.485], [4.958, 9.446, 22.429], [0.965, 2.626, 18.801], [7.229, 2.773, 16.077], [8.912, 0.696, 22.053], [0.551, 7.067, 16.553], [4.958, 5.943, 22.425], [8.917, 7.694, 22.056], [2.201, 7.695, 20.666], [3.663, 4.193, 22.056], [7.765, 2.447, 22.483], [7.448, 7.694, 20.668], [6.328, 2.446, 20.955], [7.767, 9.444, 22.482], [2.024, -0.107, 17.408], [9.569, 6.074, 14.221], [6.329, 9.444, 20.956], [8.631, 1.397, 15.164], [5.082, 8.044, 16.205], [1.078, 2.446, 20.952], [6.88, 0.949, 17.101], [8.915, 4.196, 22.055], [2.192, 0.694, 20.665], [5.143, 0.623, 18.255], [1.08, 5.946, 20.956], [5.816, 2.537, 18.791], [2.044, 8.315, 13.626], [4.923, 7.701, 20.474], [4.955, 2.445, 22.424], [1.523, 2.866, 12.164], [6.79, 4.517, 17.07], [2.057, 6.472, 14.299], [4.97, 6.946, 12.572], [9.413, -0.042, 13.731], [5.931, 6.07, 15.53], [10.622, 8.804, 14.192], [5.254, 2.808, 15.761], [8.943, 5.851, 18.377], [4.516, 0.193, 15.843], [3.135, 6.909, 18.099], [10.614, 2.325, 12.826], [8.229, 5.254, 12.202], [2.39, 2.674, 18.236], [7.583, 5.849, 17.652], [1.403, 4.782, 13.386], [2.484, 9.138, 15.737], [3.384, 1.239, 13.155], [10.61, 2.28, 15.788], [8.322, 9.348, 15.131]]}, "run_times": ["melt and quench of 2 cells with the learned potential PET-MAD, 64 runs (164 atoms): 2,131 to 5,766 s each on 4 vCPUs (AMD EPYC, Intel Xeon).", "r²SCAN relaxation, 128 runs (164 atoms): 101 to 643 s each on 16 vCPUs (AMD EPYC, Intel Xeon).", "HSE06 single point, 4 runs (164 atoms): 531 to 794 s each on 16 vCPUs (AMD EPYC, Intel Xeon)."]}